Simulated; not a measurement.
{"formula": "KSbTe2S6", "space_group": "R3", "property": "electric field gradients and quadrupole couplings", "method": {"name": "r²SCAN+rVV10", "program": "dft", "known_error": "In our tests on 74 crystals, 83 quadrupole couplings of various elements lay typically 10% from the measured ones, and within 25% four times in five, though small ones can be far off."}, "notes": ["The gradients are for atoms at rest. Vzz is the tensor's principal value of largest size. A coupling is the size of eQVzz/h, for the isotope's tabulated quadrupole moment Q (Stone, IAEA, INDC(NDS)-0833, 2021). A site's number counts its element's sites in the structure's order.", "Spin–orbit coupling is left out, which can move the gradients at and beside Sb and Te. In our tests it moved some heavy elements' by next to nothing, and Bi's in Bi₂Se₃ by over half.", "The remaining notes are on the crystal's structure and ground state.", "The gap in r²SCAN+rVV10 is typically 20 to 30% too narrow, by our tests.", "With spin–orbit coupling a gap in r²SCAN+rVV10 is usually too narrow, so it needn't be nearer the real one than the gap without."], "caution": "Some of these results are doubtful; see the notes after them.", "structure": {"cell": {"a": 6.855, "c": 21.112}, "sites": [["K", "3a", 0, 0, 0], ["Sb", "3a", 0, 0, 0.4704], ["Te", "3a", 0, 0, 0.26], ["Te", "3a", 0, 0, 0.7893], ["S", "9b", 0.0043, 0.4313, 0.0604], ["S", "9b", 0.0287, 0.691, 0.8835]], "relaxed_in": "r²SCAN+rVV10", "starting_structure": "a calculated one from the Alexandria database"}, "values": {"sites": {"K": {"Vzz_1e21_V_per_m2": -0.177, "asymmetry": 0.0, "isotope": "39K", "quadrupole_coupling_size_MHz": 0.258, "highest_NQR_line_MHz": 0.129}, "Sb": {"Vzz_1e21_V_per_m2": -10.9, "asymmetry": 0.0, "Vzz_axis": "along c", "isotope": "121Sb", "quadrupole_coupling_size_MHz": 143, "highest_NQR_line_MHz": 43.0}, "Te1": {"Vzz_1e21_V_per_m2": -31.4, "asymmetry": 0.0}, "Te2": {"Vzz_1e21_V_per_m2": -19.1, "asymmetry": 0.0}, "S1": {"Vzz_1e21_V_per_m2": -16.0, "asymmetry": 0.89, "isotope": "33S", "quadrupole_coupling_size_MHz": 26.9, "highest_NQR_line_MHz": 15.1}, "S2": {"Vzz_1e21_V_per_m2": 19.2, "asymmetry": 0.18, "isotope": "33S", "quadrupole_coupling_size_MHz": 32.2, "highest_NQR_line_MHz": 16.2}}}, "ground_state": {"method": "r²SCAN+rVV10", "program": "dft", "energy_above_hull_meV_per_atom": 59, "magnetic_order": "none"}, "notes_on_the_results": {"notes": ["By Löwdin's projections, Sb's p orbital along the axis of Vzz holds 0.81 electrons, and the two across it 0.74 each on average. These counts move charge from anions to cations, so they compare only between sites with like neighbours, and to about 0.03 electron. In our tests an imbalance of under 0.2 electron followed the gradient poorly.", "Where the asymmetry is near 1, Vzz's sign and axis say little."]}, "run_times": {"this_property": ["r²SCAN+rVV10 single point with electric field gradients (10 atoms, 196 k-points): 8 s on 16 vCPUs (AMD EPYC).", "r²SCAN+rVV10 single point (10 atoms, 196 k-points): 15 s on 16 vCPUs (Intel Xeon).", "Together these used 6.1 vCPU-minutes."]}}